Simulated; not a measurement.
{"formula": "LuTiO3", "space_group": "Pnma", "property": "lattice thermal conductivity", "of": {"temperature_K": 600}, "method": {"name": "the phonons' Boltzmann equation with three-phonon, four-phonon and isotope scattering but none by spins, and wave-like tunnelling between branches, on forces from r²SCAN+U", "program": "The DFT code, phono3py 4.13 and FourPhonon 1.3, with our own scripts for the force constants", "known_error": "In our test of r²SCAN near 300 K on 7 crystals with such strongly damped phonons, it was typically a factor of 1.4 from the measured value, and mostly too low. None of those was a metal or a magnet, or held hydrogen."}, "notes": ["The crystal is taken as perfectly ordered, and any mixing of its elements on one kind of site, as in a solid solution, would usually lower the conductivity, and greatly if their masses differ widely.", "The conductivity is a mean over directions, for the perfect lattice as it is at 0 K, whether or not that survives to this temperature.", "The force constants were fitted to the forces in 70 randomly displaced supercells, with Born charges found by perturbation theory with PBEsol+U, on the crystal as relaxed in that, with a U of 4 eV on Ti.", "The forces are those of the ferromagnetic state that was calculated, at 0 K. Heat that the spins carry is left out, and so is their scattering of phonons. That scattering would lower the lattice's part, above all where the spins are disordered. In our test at 300 K, MnF₂, MnO and MnTe, and NiO and Fe₂O₃ with a U, came out at 0.7 to 1.4 times their measured conductivities, but Cr₂O₃ at 3.4 times.", "The strongest bonds set the cubic forces' share, which says little of a loosely held atom.", "The carriers' medians are weighted by the heat that each mode carries, and that of the free path needn't be the product of the other two. These medians follow whichever modes still carry the heat, so more scattering can raise them.", "Branches are counted from the lowest at each wavevector.", "The phonons' mesh has 315 wavevectors, and a listed mode's share of the heat is that of all its equivalent wavevectors together. The modes nearest Γ also stand for the longer waves that the mesh misses, so their shares, and those of the lowest frequencies, depend on the mesh. The four-phonon rates are sampled at random, so the lifetime and share of a mode that is scattered mostly that way can be far off.", "Tunnelling between branches is in the conductivity, and is left out of the shares of the heat and of the medians.", "The grains' walls are taken to scatter every phonon. The values by axis within one grain have the bulk crystal's tunnelling.", "An element's sites are numbered in the order in which the structure lists them.", "The heat capacity and the diffusivity too are the vibrations' alone.", "Wavevectors q are in the reciprocal axes of the conventional cell.", "The remaining notes are on the crystal's structure and ground state.", "r²SCAN+U can choose the wrong magnetic order, or give one to a crystal that really has none.", "A U can give moments to a compound with one d electron that really has none, as it does the metal SrVO₃, and VO₂, whose ions really pair."], "caution": "Some of these results are doubtful; see the notes after them.", "structure": {"cell": {"a": 5.66, "b": 7.578, "c": 5.261}, "sites": [["Lu", "4c", 0.0759, 0.25, 0.4753], ["Ti", "4a", 0, 0, 0], ["O", "4c", 0.4475, 0.25, 0.6358], ["O", "8d", 0.1865, 0.5633, 0.6878]], "relaxed_in": "r²SCAN+U (U = 1.4 eV on Ti)", "starting_structure": "a calculated one from the Open Quantum Materials Database"}, "values": {"conductivity_W_per_m_K": 2.5, "conductivity_by_axis_W_per_m_K": {"a": 2.7, "b": 2.4, "c": 2.4}, "isotopically_pure_conductivity_W_per_m_K": 2.5, "conductivity_in_100_nm_grains_W_per_m_K": 2.1, "conductivity_by_axis_within_one_100_nm_grain_W_per_m_K": {"a": 2.2, "b": 2.2, "c": 2.0}, "frequency_below_which_heat_is_carried_in_100_nm_grains_cm-1": {"50%": 73, "90%": 381}, "percent_of_heat_by_the_lowest_three_branches_in_100_nm_grains": 55, "lattice_thermal_diffusivity_mm2_per_s": 0.72, "isochoric_heat_capacity_MJ_per_m3_K": 3.44, "heat_carriers": {"median_free_path_nm": 10, "median_speed_km_per_s": 2.6, "median_lifetime_ps": 4.2, "percent_of_heat_capacity_that_carries_half_the_heat": 0.56}, "frequency_below_which_heat_is_carried_cm-1": {"50%": 60, "90%": 356}, "percent_of_heat_by_frequency_cm-1": {"0 to 50": 34, "50 to 100": 33, "100 to 150": 6, "150 to 200": 3, "200 to 250": 5, "250 to 300": 5, "300 to 350": 4, "350 to 400": 4, "400 to 450": 3, "over 450": 4}, "percent_of_heat_by_branch": {"1": 18, "2": 19, "3": 26, "4": 2, "5": 1, "6": 0, "7 to 60": 34}, "modes_that_carry_the_most_heat": [{"branch": 3, "at": "q = (1/7, 0, 0)", "equivalent_wavevectors": 2, "frequency_cm-1": 55, "speed_km_per_s": 6.1, "lifetime_ps": 15, "percent_of_heat": 7.4}, {"branch": 3, "at": "q = (0, 0, 1/9)", "equivalent_wavevectors": 2, "frequency_cm-1": 43, "speed_km_per_s": 5.8, "lifetime_ps": 16, "percent_of_heat": 5.5}, {"branch": 2, "at": "q = (1/7, 0, 1/9)", "equivalent_wavevectors": 4, "frequency_cm-1": 35, "speed_km_per_s": 3.0, "lifetime_ps": 20, "percent_of_heat": 3.9}, {"branch": 3, "at": "q = (1/7, 0, 1/9)", "equivalent_wavevectors": 4, "frequency_cm-1": 66, "speed_km_per_s": 5.3, "lifetime_ps": 4.6, "percent_of_heat": 2.7}, {"branch": 3, "at": "q = (0, 1/5, 0)", "equivalent_wavevectors": 2, "frequency_cm-1": 46, "speed_km_per_s": 4.6, "lifetime_ps": 8.9, "percent_of_heat": 2.5}, {"branch": 3, "at": "q = (1/7, 1/5, 0)", "equivalent_wavevectors": 4, "frequency_cm-1": 73, "speed_km_per_s": 4.9, "lifetime_ps": 4.6, "percent_of_heat": 2.4}, {"branch": 2, "at": "q = (1/7, 0, 0)", "equivalent_wavevectors": 2, "frequency_cm-1": 29, "speed_km_per_s": 3.3, "lifetime_ps": 17, "percent_of_heat": 2.4}, {"branch": 1, "at": "q = (0, 1/5, 0)", "equivalent_wavevectors": 2, "frequency_cm-1": 26, "speed_km_per_s": 2.9, "lifetime_ps": 21, "percent_of_heat": 2.3}], "heat_capacity_weighted_anharmonic_linewidth_percent_of_frequency": 5.5, "cubic_forces_at_classical_thermal_displacements_percent_of_harmonic": 20, "four_phonon_percent_of_heat_carrying_phonons_scattering": 16, "tunnelling_percent_of_conductivity": 29}, "ground_state": {"method": "r²SCAN+U", "program": "dft", "energy_above_hull_meV_per_atom": 0, "magnetic_order": "ferromagnetic"}, "notes_on_the_results": {"notes": ["The conductivity would be 15% higher without four-phonon scattering, and unchanged in the relaxation-time approximation.", "Our own correction for the longest sound waves, which phono3py's mesh samples poorly, gives 12% of the conductivity.", "Tunnelling isn't calculated again for the mean values without four-phonon scattering, with one isotope of each element and in grains, but is held at 0.71 W/(m K).", "By the fitted force constants, the lowest optical mode at Γ is 79 cm⁻¹, moving the atoms mostly along b, with 83% of its kinetic energy on Lu and 13% on O (13% on O2); and the lowest mode of the waves that double the cell, at q = (0, 1/2, 0), is 62 cm⁻¹, moving the atoms mostly along c, with 75% of its kinetic energy on Lu, 14% on O and 11% on Ti.", "At 600 K its phonons are strongly damped. Heat then also shifts their frequencies, which is left out, and can change the value by a third or more.", "A separate calculation of its harmonic spectrum, by frozen waves, found no imaginary mode at its own wavevectors."]}, "run_times": {"this_property": ["Drawing of randomly displaced supercells: 3 s on 4 vCPUs (Intel Xeon).", "r²SCAN+U single point, 16 runs (spin-polarised): from 5 s (60 atoms, 12 k-points) to 7 s (100 atoms, 12 k-points) on one H100 GPU, summing to 94 s.", "r²SCAN+U single point, 46 runs (spin-polarised): from 39 s (60 atoms, 12 k-points) to 7.4 min (100 atoms, 18 k-points) on 16 vCPUs, summing to 96 min.", "r²SCAN+U single point, 12 runs (spin-polarised): from 1.8 min to 19 min (both of those: 60 atoms, 12 k-points) on 4 vCPUs, summing to 69 min.", "PBEsol+U single point, 5 runs (20 atoms, spin-polarised): from 7 s (24 k-points, light settings) to 88 s (180 k-points) on 4 vCPUs, summing to 2.6 min.", "PBEsol+U search for the lowest filling of the orbitals, 2 runs (20 atoms, 18 k-points, spin-polarised, light settings): 16 s to 2.1 min each on 4 vCPUs (Intel Xeon 6975P-C).", "PBEsol+U relaxation (20 atoms, 54 k-points, spin-polarised, 6 steps): 33 s on 4 vCPUs (AMD EPYC 9R45).", "PBEsol+U single point with band energies, 2 runs (20 atoms, 180 k-points, spin-polarised): 45 s (bands at 74 k-points) and 74 s (bands at 32 k-points) on 4 vCPUs (Intel Xeon).", "PBEsol+U DFPT permittivity and Born charges with their ground state (20 atoms, 72 k-points, 288-point k-mesh for the field's response in a reduced basis, spin-polarised): 3.7 min on 16 vCPUs (AMD EPYC).", "phono3py and FourPhonon, phonon Boltzmann transport with three-phonon scattering and randomly sampled four-phonon processes, after a fit of force constants to given forces (20 atoms, 315 three-phonon q-points): 5.1 min on 16 vCPUs (AMD EPYC).", "Together these used 33 vCPU-hours and 94 s of an H100."]}}